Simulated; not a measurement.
{"formula": "ZnIn2Se4", "space_group": "I-4", "property": "Seebeck coefficient against doping and temperature", "of": {"carriers": "holes"}, "method": {"name": "Boltzmann equation at a constant relaxation time, on r²SCAN's bands with spin–orbit coupling and without rVV10", "program": "The DFT code and BoltzTraP2 26.3.1"}, "notes": ["BoltzTraP2 interpolated the bands from 156 k-points that symmetry leaves distinct, and misses further points near the edges by about 1 meV.", "Each mass is that of one parabolic band with as many holes and the same conductivity or Seebeck coefficient.", "The values without an axis are for grains of all orientations side by side.", "While one sign of carrier conducts, the coefficient depends on how the relaxation time changes with energy, and not on its length. The second set of values has scattering in proportion to the density of states, which in doped crystals missed measurements by more, nearly always falling short, and sometimes had the wrong sign.", "Doping only moves the Fermi level in the static crystal's bands, which is crude at 10²¹ per cm³. Phonon drag and polarons are left out, and whether the crystal can be so doped or so heated isn't calculated.", "The remaining notes are on the crystal's structure and ground state.", "The gap in r²SCAN+rVV10 is typically 20 to 30% too narrow, by our tests."], "caution": "Some of these results are doubtful; see the notes after them.", "structure": {"cell": {"a": 5.702, "c": 11.535}, "sites": [["Zn", "2a", 0, 0, 0], ["In", "2b", 0, 0, 0.5], ["In", "2c", 0, 0.5, 0.25], ["Se", "8g", 0.2153, 0.2635, 0.8685]], "relaxed_in": "r²SCAN+rVV10", "starting_structure": "a measured one from the Crystallography Open Database"}, "values": {"net_doping_per_cm3": [1e+18, 1e+19, 1e+20, 1e+21], "seebeck_coefficient_microvolt_per_K": {"300 K": [499, 310, 153, 54], "600 K": [629, 432, 246, 104], "900 K": [699, 501, 308, 142]}, "seebeck_coefficient_with_scattering_by_density_of_states_microvolt_per_K": {"300 K": [365, 186, 82, 22], "600 K": [517, 323, 156, 47], "900 K": [591, 400, 214, 72]}, "seebeck_coefficient_by_axis_microvolt_per_K": {"a": {"300 K": [492, 305, 152, 55], "600 K": [627, 431, 245, 103], "900 K": [698, 500, 307, 141]}, "c": {"300 K": [515, 323, 155, 53], "600 K": [633, 436, 248, 104], "900 K": [702, 504, 310, 145]}}, "conductivity_over_relaxation_time_1e18_per_ohm_m_s": {"300 K": [0.036, 0.35, 3.2, 28], "600 K": [0.031, 0.31, 3.1, 27], "900 K": [0.029, 0.29, 2.8, 26]}, "conductivity_over_relaxation_time_by_axis_1e18_per_ohm_m_s": {"a": {"300 K": [0.038, 0.37, 3.4, 29], "600 K": [0.033, 0.33, 3.2, 28], "900 K": [0.03, 0.3, 2.9, 26]}, "c": {"300 K": [0.031, 0.31, 3.0, 26], "600 K": [0.029, 0.29, 2.9, 26], "900 K": [0.027, 0.27, 2.7, 24]}}, "undoped_seebeck_coefficient_microvolt_per_K": {"900 K": -526}, "undoped_seebeck_coefficient_with_scattering_by_density_of_states_microvolt_per_K": {"900 K": -777}, "undoped_seebeck_coefficient_by_axis_microvolt_per_K": {"a": {"900 K": -536}, "c": {"900 K": -503}}, "undoped_conductivity_over_relaxation_time_1e18_per_ohm_m_s": {"900 K": 0.00089}, "undoped_conductivity_over_relaxation_time_by_axis_1e18_per_ohm_m_s": {"a": {"900 K": 0.00094}, "c": {"900 K": 0.00078}}, "undoped_carriers_of_each_sign_per_cm3": {"900 K": 5000000000000000.0}, "fermi_level_below_the_valence_band_top_eV": {"300 K": [-0.07, -0.01, 0.07, 0.25], "600 K": [-0.22, -0.1, 0.03, 0.24], "900 K": [-0.4, -0.22, -0.04, 0.21]}, "conductivity_mass_in_electron_masses": {"300 K": [0.79, 0.81, 0.87, 1.0], "600 K": [0.9, 0.9, 0.92, 1.0], "900 K": [0.98, 0.98, 0.99, 1.1]}, "seebeck_mass_in_electron_masses": {"300 K": [1.0, 1.1, 1.4, 1.8], "600 K": [1.4, 1.4, 1.5, 1.9], "900 K": [1.6, 1.6, 1.7, 1.9]}, "highest_power_factor_over_relaxation_time_1e10_W_per_m_K2_s": {"300 K": 8.3, "600 K": 29, "900 K": 52}, "doping_at_that_power_factor_per_cm3": {"300 K": 3e+20, "600 K": 1e+21, "900 K": 1e+21}, "seebeck_coefficient_at_that_power_factor_microvolt_per_K": {"300 K": 95, "600 K": 104, "900 K": 142}, "with_a_coefficient_of_at_least_100_microvolt_per_K": {"highest_power_factor_over_relaxation_time_1e10_W_per_m_K2_s": {"300 K": 8.3}, "doping_at_that_power_factor_per_cm3": {"300 K": 3e+20}, "seebeck_coefficient_at_that_power_factor_microvolt_per_K": {"300 K": 101}}, "gap_of_these_bands_eV": 1.39}, "ground_state": {"method": "r²SCAN+rVV10", "program": "dft", "energy_above_hull_meV_per_atom": 0, "magnetic_order": "none"}, "notes_on_the_results": {"notes": ["The bands have a gap of 1.39 eV, against a gap of 1.51 eV without spin–orbit coupling.", "Within 0.3 eV of their top, the valence bands have maxima at Γ (one valley) and at Γ (one valley, 0.05 eV lower).", "The undoped values hang on the gap, and the coefficient above all on the assumption that electrons and holes have the same relaxation time. At 900 K they hold only for a perfect crystal, since a real one's defects can outnumber so few carriers. At 300 and 600 K the gap is too wide for the sums to give them.", "The highest power factor is sought among the dopings of 10¹⁷ to 10²¹ per cm³ that give the coefficient the carriers' own sign, and leave the Fermi level within 0.5 eV of the gap. At 600 and 900 K it is still rising at one of those limits. At 300 K its coefficient is under 100 μV/K in size, so the carriers' own conduction of heat would leave a poor thermoelectric."], "on_the_method": {"known_error": "In our only tests with gaps over 1 eV in r²SCAN, on three oxides and TiCoSb, whose gaps reach 2.2 eV, it fell short of all 14 measured coefficients, typically by a third."}}, "run_times": {"this_property": ["r²SCAN single point, 2 runs (7 atoms): 9 s (4×4×4 k-mesh) and 14 s (200 k-points) on 4 vCPUs (AMD EPYC).", "r²SCAN single point with band energies, 2 runs (7 atoms, 4×4×4 k-mesh): 9 s (bands at 3 k-points) and 18 s (bands at 62 k-points) on 4 vCPUs (AMD EPYC).", "r²SCAN+SOC single point with band energies, 4 runs (7 atoms, 4×4×4 k-mesh): from 13 s (bands at 15 k-points) to 43 s (bands at 59 k-points) on 16 vCPUs (AMD EPYC), summing to 1.7 min.", "BoltzTraP2, band interpolation and Boltzmann transport (7 atoms, 12 bands, 156 irreducible k-points): 17 s on 4 vCPUs (AMD EPYC).", "BoltzTraP2, band interpolation and search for valleys (7 atoms, 12 bands, 156 irreducible k-points): 14 s on 4 vCPUs (AMD EPYC).", "Together these used 33 vCPU-minutes."]}}